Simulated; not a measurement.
{"formula": "SrNi2AsP", "space_group": "I4mm", "property": "relaxed structure and formation energy", "method": {"name": "r²SCAN", "program": "dft", "known_error": "On compounds other than oxides and halides in our tests, it missed measured formation enthalpies by 0.06 eV per atom and volumes by 1.6% on average. Its competing phases and elements may have used any of our builds. Put on one zero, their energies agreed within 0.13 meV per atom in nine of ten, but about one magnetic run in fifty ended in another state."}, "notes": ["A learned potential took the relaxation's first steps, and DFT finished it. No distortion of lower symmetry was looked for, except any that an order of spins or orbitals brings, so the crystal may be unstable against one.", "The hull is built from a list of measured and predicted phases of these elements, in the same method. Most of those were relaxed by a learned potential and then loosely by DFT, which in a few left the potential's cell as it was.", "In our tests the cohesive energies of 22 transition metals missed by 0.4 eV per atom on average, and a compound carries its elements' errors in proportion.", "The states at the Fermi level are averaged over about 0.1 eV.", "Our list of phases has no other structure of this formula, so none was compared."], "structure": {"cell": {"a": 3.969, "c": 11.128}, "sites": [["Sr", "2a", 0, 0, 0], ["Ni", "4b", 0, 0.5, 0.241], ["As", "2a", 0, 0, 0.3531], ["P", "2a", 0, 0, 0.6506]], "relaxed_in": "r²SCAN", "before_relaxation": {"source": "a calculated one from the Open Quantum Materials Database", "space_group": "I4mm", "cell": {"a": 4.08, "c": 10.199}, "sites": [["Sr", "2a", 0, 0, 0], ["Ni", "4b", 0, 0.5, 0.2422], ["As", "2a", 0, 0, 0.3648], ["P", "2a", 0, 0, 0.6432]]}}, "values": {"formation_energy_eV_per_atom": -0.799, "energy_above_hull_meV_per_atom": 62, "cohesive_energy_eV_per_atom": 4.27, "band_gap_eV": 0.0, "states_at_fermi_level_per_eV_per_atom": 0.61, "unenhanced_sommerfeld_coefficient_mJ_per_K2_per_mol_of_atoms": 1.44, "density_g_per_cm3": 5.89, "volume_Å3_per_atom": 17.53, "magnetic_order": "none", "dimensions_of_bonding": 3, "is_polar": true, "nearest_neighbours_Å": {"Ni–P": 2.22, "Ni–As": 2.34, "Sr–As": 3.25}, "neighbours": {"Sr": "4 As at 3.25 Å and 4 P at 3.27 Å [SrAs₄P₄ cube; 1 more P at 3.89 Å]", "Ni": "2 P at 2.22 Å, 2 As at 2.34 Å and 4 Ni at 2.81 Å [NiP₂As₂ tetrahedron, angles 104 to 126°]", "As": "4 Ni at 2.34 Å and 4 Sr at 3.25 Å", "P": "4 Ni at 2.22 Å and 4 Sr at 3.27 Å"}, "shortest_distances_of_other_pairs_Å": {"Sr–Ni": 3.34, "Sr–Sr": 3.97}, "lowest_mixture_of_other_formulas": [{"formula": "SrNi9P5", "space_group": "P6_3/mmc", "share_of_atoms": 0.6, "formation_energy_eV_per_atom": -0.701, "structure_is_from": "the Materials Project"}, {"formula": "SrAs", "space_group": "P-62m", "share_of_atoms": 0.16, "formation_energy_eV_per_atom": -1.291, "structure_is_from": "the Materials Project"}, {"formula": "Sr3As4", "space_group": "Fdd2", "share_of_atoms": 0.14, "formation_energy_eV_per_atom": -1.151, "structure_is_from": "the Materials Project"}, {"formula": "SrNi2As2", "space_group": "I4/mmm", "share_of_atoms": 0.1, "formation_energy_eV_per_atom": -0.729, "structure_is_from": "the Materials Project"}], "energy_above_that_mixture_meV_per_atom": 62}, "notes_on_the_results": {"notes": ["Through its 4 As and 4 P, Sr shares faces with 4 Sr, edges with 4 Sr and 8 Ni, and corners with 16 Ni. Through its 2 As and 2 P, Ni shares edges with 4 Sr and 4 Ni, and corners with 8 Sr and 4 Ni (Ni–P/As–Ni 116 to 126°).", "The formation energy is relative to fcc Sr (ferromagnetic in r²SCAN, unlike the real metal; the moments lower that metal by about 8 meV per Sr atom), ferromagnetic fcc Ni, black As (not its usual form) and black P (measured enthalpies usually start from red P or else from white P, which lies higher).", "No lower state came from starting with parallel or opposed spins."]}, "run_times": {"relaxation_and_ground_state": ["The learned potential PET-OMat, first guess at the structure, which DFT may not use (5 atoms): 12 s on 4 vCPUs (AMD EPYC).", "r²SCAN single point, 12 runs: from 7 s (5 atoms, 400 k-points, light settings) to 20 s (10 atoms, 200 k-points, spin-polarised, light settings) on 4 vCPUs (AMD EPYC), summing to 2.5 min.", "r²SCAN relaxation, 2 runs (5 atoms, 512 k-points): 11 s (2 steps) and 16 s (6 steps) on 4 vCPUs (AMD EPYC).", "r²SCAN single point with band energies (5 atoms, 512 k-points, bands at 210 k-points): 15 s on 4 vCPUs (AMD EPYC).", "Together these used 13 vCPU-minutes."]}}